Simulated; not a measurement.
{"formula": "Ca3Pt9GeB2", "space_group": "P-3m1", "property": "plasma frequency and Fermi velocity", "method": {"name": "r²SCAN", "program": "The DFT code and BoltzTraP2 26.3.1", "known_error": "In our tests on 28 metals, its plasma frequencies missed the measured ones by 13% in the median and were mostly too high, most of all in the magnets Fe and FeSn, at 1.7 and 2.6 times the measured."}, "notes": ["BoltzTraP2 interpolated the bands from 264 irreducible k-points. The sums over the Fermi surface are at 300 K, without spin–orbit coupling. The plasma frequency is Drude's, unscreened. All electrons are taken to have one mean free path λ, which isn't calculated. Correlations that make electrons heavier are left out."], "values": {"plasma_frequency_eV": 3.56, "rms_fermi_velocity_1e5_m_per_s": 5.69, "resistivity_times_mean_free_path_1e-16_ohm_m2": 23.8, "lowest_plasma_frequency_eV": 3.45, "highest_plasma_frequency_eV": 3.77, "resistivity_times_mean_free_path_along_best_axis_1e-16_ohm_m2": 22.9, "resistivity_times_mean_free_path_along_worst_axis_1e-16_ohm_m2": 24.2}, "structure": {"cell": {"a": 5.722, "c": 9.029}, "sites": [["Ca", "1a", 0, 0, 0], ["Ca", "2d", "1/3", "2/3", 0.3956], ["Pt", "3e", 0.5, 0, 0], ["Pt", "6i", 0.1626, 0.8374, 0.7137], ["Ge", "1b", 0, 0, 0.5], ["B", "2d", "1/3", "2/3", 0.8488]], "relaxed_in": "r²SCAN", "starting_structure": "a calculated one from the Alexandria database"}, "ground_state": {"method": "r²SCAN", "program": "dft", "energy_above_hull_meV_per_atom": 78, "magnetic_order": "none"}, "notes_on_the_results": {"notes": ["The plasma frequency is 3.45 eV in the ab plane and 3.77 along c, with a root mean square of 3.56. On their own k-mesh, these sums have 0.26 states per eV and atom at the Fermi level.", "The resistivity times λ is 24.2 × 10⁻¹⁶ Ω m² in the ab plane and 22.9 along c, with a harmonic mean of 23.8."]}, "run_times": {"this_property": ["r²SCAN single point with band energies, 5 runs (15 atoms, 240 k-points): from 10 s (bands at 40 k-points) to 46 s (bands at 320 k-points) on 16 vCPUs (Intel Xeon), summing to 2.6 min.", "BoltzTraP2, band interpolation and Boltzmann transport, 3 runs (15 atoms, 7 bands): from 4 s (40 irreducible k-points) to 6 s (264 irreducible k-points) on 4 vCPUs (AMD EPYC), summing to 15 s.", "Together these used 43 vCPU-minutes."]}}